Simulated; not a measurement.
{"formula": "Sr3MnTa2O9", "space_group": "P-3m1", "property": "lattice thermal conductivity", "of": {"temperature_K": 300}, "method": {"name": "harmonic phonons by finite displacements in r²SCAN+U", "program": "Our DFT code for the forces and phonopy 4.13 for the interpolation, with our own scripts for the force constants and sums", "known_error": "In our tests of r²SCAN, 11 of 136 crystals with a measured structure had an imaginary mode, and in 7 crystals whose lowest mode was at 20i to 73i cm⁻¹, VASP's lay within 9 cm⁻¹ of it."}, "notes": ["Its magnetic state has less symmetry than its space group, as has any distortion that comes with it, which can split modes, and where it makes two kinds of one named point, the softer is listed.", "The values leave out spin–orbit coupling.", "The remaining notes are on the crystal's structure and ground state.", "In our tests on oxides of divalent Mn or Ni, the gap in r²SCAN with a U was mostly too narrow, by up to 1.8 eV.", "r²SCAN+U can choose the wrong magnetic order, or give one to a crystal that really has none."], "caution": "Some of these results are doubtful; see the notes after them.", "values": {"conductivity_W_per_m_K": null}, "structure": {"cell": {"a": 5.715, "c": 7.049}, "sites": [["Sr", "1a", 0, 0, 0], ["Sr", "2d", "1/3", "2/3", 0.338], ["Mn", "1b", 0, 0, 0.5], ["Ta", "2d", "1/3", "2/3", 0.8259], ["O", "3e", 0.5, 0, 0], ["O", "6i", 0.1717, 0.8283, 0.6779]], "relaxed_in": "r²SCAN+U (U = 1.7 eV on Mn)", "starting_structure": "a calculated one, made by putting other elements into a structure from the Materials Project or the Crystallography Open Database and relaxing it with the learned potential PET-OMat"}, "ground_state": {"method": "r²SCAN+U", "program": "our DFT code", "energy_above_hull_meV_per_atom": 0, "magnetic_order": "antiferromagnetic"}, "notes_on_the_results": {"notes": ["No conductivity was calculated, since the Boltzmann equation needs every phonon to be real.", "There are imaginary modes at 6 of the 6 wavevectors that were calculated. The lowest calculated mode is 159i cm⁻¹ at A. It has 100% of its kinetic energy on O, and moves the atoms mostly perpendicular to c. O moves furthest. So the crystal would distort at 0 K, unless zero-point motion prevents it. Heat can make such a structure stable, which harmonic phonons can't show."]}, "run_times": {"this_property": ["Our DFT code, r²SCAN+U single point, 132 runs (spin-polarised): from 32 s (30 atoms, 64 k-points) to 1.9 min (60 atoms, 32 k-points) on 16 vCPUs (AMD EPYC), summing to 2.7 h.", "Our DFT code, PBEsol+U single point (30 atoms, 24 k-points, spin-polarised): 28 s on 4 vCPUs (AMD EPYC).", "Our DFT code, PBEsol+U single point (30 atoms, 96 k-points, spin-polarised): 20 s on 16 vCPUs (AMD EPYC).", "Our DFT code, PBEsol+U relaxation (30 atoms, 24 k-points, spin-polarised, 5 steps): 17 s on 16 vCPUs (AMD EPYC).", "Our DFT code, PBEsol+U single point with band energies, 3 runs (30 atoms, 96 k-points, spin-polarised): from 27 s (bands at 20 k-points) to 36 s (bands at 72 k-points) on 16 vCPUs (AMD EPYC), summing to 91 s.", "Our DFT code, PBEsol+U DFPT permittivity and Born charges with their ground state (30 atoms, 36 k-points, further k-points of its own for the field's response, spin-polarised): 96 s on 16 vCPUs (AMD EPYC).", "phonopy, phonon spectrum and thermal properties from given force constants (15 atoms): 5 s on 4 vCPUs (AMD EPYC).", "phonopy, phonon density of states from given force constants (15 atoms): 4 s on 4 vCPUs (AMD EPYC).", "Together these used 44 vCPU-hours."]}}